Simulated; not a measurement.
{"formula": "HgIn2NpBr6", "space_group": "R3", "property": "relaxed structure and formation energy", "method": {"name": "r²SCAN+rVV10", "program": "dft", "known_error": "On compounds of Pa to Cm in our tests, with or without rVV10, it missed over 50 measured formation enthalpies by 0.07 to 0.08 eV per atom and 147 volumes by 2.2% on average."}, "notes": ["A learned potential took the relaxation's first steps, and DFT finished it. No distortion of lower symmetry was looked for, except any that an order of spins or orbitals brings, so the crystal may be unstable against one.", "The values with spin–orbit coupling rest on a further run, with no atom moved and the spins started along c. All the others leave it out. With Pa to Cm we haven't tested the coupling's effect on the formation energy against measurement, and it can differ much between functionals and between programs.", "The hull is built from a list of measured and predicted phases of these elements, in the same method. Most of those were relaxed by a learned potential and then loosely by DFT, which in a few left the potential's cell as it was.", "In our tests the cohesive energies of Th to Cm missed by up to 1 eV per atom.", "A label such as In1 counts that element's sites, in the structure's order.", "Our list of phases has no other structure of this formula, so none was compared.", "A partly filled 5f shell has several states in r²SCAN, and a calculation can end in one that is up to 0.1 eV per atom above the lowest, with another gap and another ranking of the magnetic orders.", "The moments on neptunium are the spins alone, without the orbital moment, which opposes the spin and is usually as large or larger. The real moments on neptunium, and their order, may be quite different, or they may vanish.", "Neptunium has no stable isotope, so this crystal is radioactive.", "Its gap is called direct or indirect in the zone of the magnetic cell, which is twice as large as the crystal's primitive cell and folds its bands. r²SCAN puts the filled 5f levels of neptunium too high and the empty ones too low, so the real gap may be much wider than r²SCAN's, as it was by 1.5 to 2 eV in our tests of three dioxides.", "r²SCAN+rVV10 can choose the wrong magnetic order, or give one to a crystal that really has none."], "caution": "Some of these results are doubtful; see the notes after them.", "structure": {"cell": {"a": 7.624, "c": 23.154}, "sites": [["Hg", "3a", 0, 0, 0], ["In", "3a", 0, 0, 0.1437], ["In", "3a", 0, 0, 0.6779], ["Np", "3a", 0, 0, 0.5053], ["Br", "9b", 0.0756, 0.3262, 0.4367], ["Br", "9b", 0.0809, 0.7412, 0.2412]], "relaxed_in": "r²SCAN+rVV10", "before_relaxation": {"source": "a calculated one from the Alexandria database", "space_group": "R3", "cell": {"a": 8.122, "c": 22.517}, "sites": [["Hg", "3a", 0, 0, 0], ["In", "3a", 0, 0, 0.1607], ["In", "3a", 0, 0, 0.688], ["Np", "3a", 0, 0, 0.5038], ["Br", "9b", 0.0252, 0.2956, 0.435], ["Br", "9b", 0.0854, 0.7154, 0.2444]]}}, "values": {"formation_energy_eV_per_atom": -1.047, "energy_above_hull_meV_per_atom": 161, "cohesive_energy_eV_per_atom": 3.03, "band_gap_eV": 0.78, "gap_is_direct": false, "least_direct_gap_eV": 0.82, "density_g_per_cm3": 4.9, "volume_Å3_per_atom": 38.85, "magnetic_order": "antiferromagnetic", "kind_of_order_is_decided_in_this_method": false, "net_moment_μB_per_formula_unit": 0.0, "formation_energy_with_spin_orbit_eV_per_atom": -1.031, "band_gap_with_spin_orbit_eV": 0.76, "dimensions_of_bonding": 3, "is_polar": true, "nearest_neighbours_Å": {"Np–Br": 2.76, "In–Br": 3.17, "Hg–In": 3.33}, "neighbours": {"Hg": "1 In at 3.33 Å", "In1": "6 Br (3 at 3.25 and 3 at 3.28 Å) and 1 Hg at 3.33 Å", "In2": "6 Br (3 at 3.17 and 3 at 3.29 Å)", "Np": "6 Br (3 at 2.76 and 3 at 2.77 Å) [NpBr₆ octahedron]", "Br1": "1 Np at 2.76 Å and 2 In at 3.17 and 3.28 Å", "Br2": "1 Np at 2.77 Å and 2 In at 3.25 and 3.29 Å"}, "shortest_distances_of_other_pairs_Å": {"In–Np": 4.0}, "lowest_mixture_of_other_formulas": [{"formula": "In2NpBr5", "space_group": "Pnma", "share_of_atoms": 0.6, "formation_energy_eV_per_atom": -1.352, "structure_is_from": "Alexandria"}, {"formula": "InBr3", "space_group": "C2/m", "share_of_atoms": 0.2, "formation_energy_eV_per_atom": -1.007, "structure_is_from": "the Materials Project"}, {"formula": "NpBr3", "space_group": "P6_3/m", "share_of_atoms": 0.1, "formation_energy_eV_per_atom": -1.952, "structure_is_from": "the Materials Project"}, {"formula": "Hg", "share_of_atoms": 0.1}], "energy_above_that_mixture_meV_per_atom": 161}, "notes_on_the_results": {"notes": ["Through its 6 Br, In1 shares edges with 3 Np, and corners with 6 In (In–Br–In 113 to 156°). Through its 6 Br, In2 shares a face with 1 Np, and corners with 6 In (In–Br–In 113 to 156°) and 3 Np. Through its 6 Br, Np shares a face with 1 In, edges with 3 In, and corners with 3 In. That count leaves out Hg.", "The formation energy is relative to solid Hg, fcc In, α-Np and solid Br₂.", "The magnetic order is undecided, since the lowest states are too close to rank with confidence. The spins lie 7.6 Å or more apart and hardly couple, so they would be paramagnetic at all but the lowest temperatures.", "The gap depends on the order: in r²SCAN+rVV10 and on the same k-points, another state, with a net moment of 3.0 μB per formula unit, has a gap that is 0.06 eV narrower.", "Spin–orbit coupling changes the gap by at most a third, and on average narrows the direct gaps by under a third of the least one, so the bands are taken not to be inverted by it."]}, "run_times": {"relaxation_and_ground_state": ["The learned potential PET-OMat, first guess at the structure, which DFT may not use (10 atoms): 7 s on 4 vCPUs (AMD EPYC).", "r²SCAN+rVV10 single point, 3 runs (10 atoms): from 42 s (50 k-points, light settings) to 2.4 min (25 k-points, spin-polarised) on 4 vCPUs (Intel Xeon), summing to 4.8 min.", "r²SCAN+rVV10 single point, 5 runs (spin-polarised): from 30 s (20 atoms, 25 k-points, light settings) to 1.8 min (10 atoms, 128 k-points) on 16 vCPUs, summing to 4.4 min.", "r²SCAN+rVV10 relaxation, 5 runs (spin-polarised): from 2.1 min (10 atoms, 4×4×4 k-mesh, 2 steps) to 10 min (10 atoms, 25 k-points, 18 steps) on 16 vCPUs (Intel Xeon), summing to 28 min.", "r²SCAN+rVV10 single point with band energies, 3 runs (20 atoms, spin-polarised): from 2.9 min (64 k-points, bands at 33 k-points) to 13 min (64 k-points, bands at 104 k-points) on 16 vCPUs, summing to 19 min.", "r²SCAN+rVV10+SOC single point with band energies, 2 runs (20 atoms, 18 k-points): 27 min (bands at 15 k-points) and 2.0 h (with a search for the band edges over many further k-points) on 16 vCPUs.", "Together these used 53 vCPU-hours."]}}